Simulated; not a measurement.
{"formula": "Tl2PbZrS4", "space_group": "C2/c", "property": "Seebeck coefficient against doping and temperature", "of": {"carriers": "holes"}, "method": {"name": "Boltzmann equation at a constant relaxation time, on HSE06's bands with spin–orbit coupling, as our own script fitted them to its levels and r²SCAN's", "program": "The DFT code and BoltzTraP2 26.3.1", "known_error": "In our tests on 16 doped crystals with gaps under 1 eV in r²SCAN, it missed 66 measured coefficients by 20 μV/K in the median, and nine in ten by under 70."}, "notes": ["BoltzTraP2 interpolated the bands from 196 k-points that symmetry leaves distinct, and misses further points near the edges by about 2 meV.", "Each mass is that of one parabolic band with as many holes and the same conductivity or Seebeck coefficient.", "The values without an axis are for grains of all orientations side by side. In so low a symmetry the axes are the conductivity's principal ones, which are found anew at each doping and temperature.", "While one sign of carrier conducts, the coefficient depends on how the relaxation time changes with energy, and not on its length. The second set of values has scattering in proportion to the density of states, which in doped crystals missed measurements by more, nearly always falling short, and sometimes had the wrong sign.", "Doping only moves the Fermi level in the static crystal's bands, which is crude at 10²¹ per cm³. Phonon drag and polarons are left out, and whether the crystal can be so doped or so heated isn't calculated.", "The remaining notes are on the crystal's structure and ground state.", "Without spin–orbit coupling, the gap in r²SCAN+rVV10 of a compound of Pb, Bi or Po can be far wider than the real one, as it is in PbTe and Bi₂Te₃.", "With spin–orbit coupling a gap in r²SCAN+rVV10 is usually too narrow, so it needn't be nearer the real one than the gap without."], "caution": "Some of these results are doubtful; see the notes after them.", "values": {"net_doping_per_cm3": [1e+18, 1e+19, 1e+20, 1e+21], "seebeck_coefficient_microvolt_per_K": {"300 K": [374, 186, 56, 23], "600 K": [468, 274, 114, 56], "900 K": [536, 341, 171, 84]}, "seebeck_coefficient_with_scattering_by_density_of_states_microvolt_per_K": {"300 K": [324, 144, 26, -14], "600 K": [410, 218, 52, -22], "900 K": [461, 265, 84, -24]}, "seebeck_coefficient_by_axis_microvolt_per_K": {"best conducting": {"300 K": [374, 186, 56, 17], "600 K": [468, 274, 115, 44], "900 K": [534, 339, 168, 67]}, "second": {"300 K": [374, 186, 53, 23], "600 K": [464, 270, 108, 89], "900 K": [534, 339, 173, 124]}, "third": {"300 K": [375, 187, 57, 39], "600 K": [471, 277, 120, 48], "900 K": [541, 347, 178, 71]}}, "conductivity_over_relaxation_time_1e18_per_ohm_m_s": {"300 K": [0.075, 0.74, 6.6, 34], "600 K": [0.07, 0.69, 6.2, 33], "900 K": [0.062, 0.61, 5.4, 31]}, "conductivity_over_relaxation_time_by_axis_1e18_per_ohm_m_s": {"best conducting": {"300 K": [0.12, 1.2, 10, 54], "600 K": [0.11, 1.1, 9.7, 50], "900 K": [0.097, 0.96, 8.5, 45]}, "second": {"300 K": [0.059, 0.58, 5.1, 27], "600 K": [0.054, 0.54, 4.6, 24], "900 K": [0.047, 0.46, 4.1, 25]}, "third": {"300 K": [0.048, 0.47, 4.3, 22], "600 K": [0.045, 0.45, 4.1, 24], "900 K": [0.041, 0.4, 3.7, 22]}}, "undoped_seebeck_coefficient_microvolt_per_K": {"600 K": -52, "900 K": -44}, "undoped_seebeck_coefficient_with_scattering_by_density_of_states_microvolt_per_K": {"600 K": -166, "900 K": -128}, "undoped_seebeck_coefficient_by_axis_microvolt_per_K": {"best conducting": {"600 K": 64, "900 K": 40}, "second": {"600 K": -182, "900 K": -128}, "third": {"600 K": -100, "900 K": -87}}, "undoped_conductivity_over_relaxation_time_1e18_per_ohm_m_s": {"600 K": 2.4e-05, "900 K": 0.0021}, "undoped_conductivity_over_relaxation_time_by_axis_1e18_per_ohm_m_s": {"best conducting": {"600 K": 3.1e-05, "900 K": 0.0027}, "second": {"600 K": 2.1e-05, "900 K": 0.0018}, "third": {"600 K": 1.9e-05, "900 K": 0.0017}}, "undoped_carriers_of_each_sign_per_cm3": {"600 K": 160000000000000.0, "900 K": 1.6e+16}, "fermi_level_below_the_valence_band_top_eV": {"300 K": [-0.05, 0.03, 0.18, 0.48], "600 K": [-0.15, -0.02, 0.16, 0.47], "900 K": [-0.28, -0.1, 0.12, 0.44]}, "conductivity_mass_in_electron_masses": {"300 K": [0.38, 0.38, 0.43, 0.82], "600 K": [0.4, 0.41, 0.46, 0.86], "900 K": [0.46, 0.46, 0.52, 0.92]}, "seebeck_mass_in_electron_masses": {"300 K": [0.39, 0.4, 0.4, 0.78], "600 K": [0.41, 0.41, 0.46, 0.95], "900 K": [0.46, 0.47, 0.54, 0.98]}, "highest_power_factor_over_relaxation_time_1e10_W_per_m_K2_s": {"300 K": 3.9, "600 K": 11, "900 K": 22}, "doping_at_that_power_factor_per_cm3": {"300 K": 4e+20, "600 K": 5e+20, "900 K": 7e+20}, "seebeck_coefficient_at_that_power_factor_microvolt_per_K": {"300 K": 43, "600 K": 71, "900 K": 93}, "with_a_coefficient_of_at_least_100_microvolt_per_K": {"highest_power_factor_over_relaxation_time_1e10_W_per_m_K2_s": {"300 K": 2.7, "600 K": 8.3, "900 K": 22}, "doping_at_that_power_factor_per_cm3": {"300 K": 2e+19, "600 K": 1e+20, "900 K": 6e+20}, "seebeck_coefficient_at_that_power_factor_microvolt_per_K": {"300 K": 138, "600 K": 100, "900 K": 100}}, "gap_of_these_bands_eV": 1.19}, "structure": {"cell": {"a": 15.431, "b": 8.226, "c": 6.776, "beta": 109.09}, "sites": [["Tl", "8f", 0.2492, 0.1257, 0.2324], ["Pb", "4e", 0, 0.8767, 0.25], ["Zr", "4e", 0, 0.3778, 0.25], ["S", "8f", 0.0971, 0.396, 0.0024], ["S", "8f", 0.107, 0.1606, 0.4651]], "relaxed_in": "r²SCAN+rVV10", "starting_structure": "a measured one from the Crystallography Open Database"}, "ground_state": {"method": "r²SCAN+rVV10", "program": "dft", "energy_above_hull_meV_per_atom": 0, "magnetic_order": "none"}, "notes_on_the_results": {"notes": ["The bands are r²SCAN's, corrected by a fit to HSE06's own levels at 36 k-points. Near the edges the fit misses a point that is left out of it by about 2 meV, on average.", "The bands have a gap of 1.19 eV, against a gap of 0.92 eV in r²SCAN with spin–orbit coupling.", "Within 0.3 eV of their top, the valence bands have maxima at the zone-boundary point k = (1, 0, 0) (one valley). Here k is in the reciprocal axes of the conventional cell. Valleys with a barrier of under 15 meV between them count as one.", "The undoped values hang on the gap, and the coefficient above all on the assumption that electrons and holes have the same relaxation time. At 600 and 900 K they hold only for a perfect crystal, since a real one's defects can outnumber so few carriers. At 600 K the coefficient can be tens of μV/K off, since the sums count no state over 18 kT from the Fermi level. At 300 K the gap is too wide for the sums to give them.", "The highest power factor is sought among the dopings of 10¹⁷ to 10²¹ per cm³ that give the coefficient the carriers' own sign, and leave the Fermi level within 0.5 eV of the gap. At 300, 600 and 900 K its coefficient is under 100 μV/K in size, so the carriers' own conduction of heat would leave a poor thermoelectric."]}, "run_times": {"this_property": ["r²SCAN single point (16 atoms, 24 k-points): 10 s on 4 vCPUs (AMD EPYC).", "r²SCAN single point (16 atoms, 120 k-points): 13 s on 16 vCPUs (AMD EPYC).", "r²SCAN single point with band energies (16 atoms, 24 k-points, bands at 76 k-points): 10 s on 16 vCPUs (AMD EPYC).", "r²SCAN single point with band energies, 2 runs (16 atoms, 24 k-points): 10 s (bands at 11 k-points) and 15 s (bands at 22 k-points) on 4 vCPUs (AMD EPYC).", "r²SCAN+SOC single point with band energies, 5 runs (16 atoms, 24 k-points): from 10 s (bands at 6 k-points) to 77 s (bands at 91 k-points) on 16 vCPUs (AMD EPYC), summing to 3.5 min.", "Gaussian-process model of a hybrid's correction to the bands, 3 runs: 1 to 2 s each on 4 vCPUs, summing to 4 s.", "HSE06+SOC single point with band energies, 3 runs (16 atoms, 12 k-points, light settings): from 74 s (bands at 9 k-points) to 1.9 min (bands at 12 k-points) on 32 vCPUs (AMD EPYC), summing to 4.4 min.", "BoltzTraP2, band interpolation and Boltzmann transport (16 atoms, 10 bands, 196 irreducible k-points): 5 s on 4 vCPUs (AMD EPYC).", "BoltzTraP2, band interpolation and search for valleys (16 atoms, 10 bands, 196 irreducible k-points): 3 s on 4 vCPUs (AMD EPYC).", "Together these used 3.4 vCPU-hours."]}}